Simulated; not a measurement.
{"molecule": "SiH2(NH2)2", "what": "How diaminosilane ionises, takes up an electron and breaks into ions, in the gas", "formula": "H6N2Si", "ligands": {"NH2": "amido"}, "about": "Each species is calculated as one molecule in vacuum, in its lowest form found. Molecules are chosen to fill series, and some have never been made.", "series": ["The ions of MH2(NH2)2, in the gas", "The ions of Si(NH2)2X2, in the gas", "The ions of SiH2X2, in the gas", "The ions of SiHₙ(NH2)2, in the gas", "The ions of SiH₄₋ₙ(NH2)ₙ, in the gas", "The ions of SiH2(NH2)ₙ, in the gas", "Ions by the loss of H from MH2(NH2)2, in the gas", "Ions by the loss of X from Si(NH2)2X2, in the gas", "Ions by the loss of H from SiH2X2, in the gas", "Ions by the loss of H from SiH₄₋ₙ(NH2)ₙ, in the gas", "Ions by the loss of H from SiH2(NH2)ₙ, in the gas", "Ions by the loss of NH2 from MH2(NH2)2, in the gas", "Ions by the loss of NH2 from Si(NH2)2X2, in the gas", "Ions by the loss of X from SiH2X2, in the gas", "Ions by the loss of NH2 from SiHₙ(NH2)2, in the gas", "Ions by the loss of NH2 from SiH₄₋ₙ(NH2)ₙ, in the gas"], "method": {"program": "PySCF 2.15.1, with density fitting. Our own code converges most of its orbitals, by direct minimisation, moves the atoms, and does some of its sums in a faster order.", "structures": "Relaxed in ωB97X-D3(BJ) and def2-TZVP (def2-SVP on C and H past 12 atoms), with core potentials beyond Kr, and with diffuse s and p functions for an anion. Differences of its forces gave the harmonic vibrations. Hirshfeld's charges and spins rest on spherical, spin-restricted Hartree–Fock atoms in their ground configurations, with fractional fillings.", "search": "A neutral's shapes, conformers and spins were searched with the learned potential OrbMol-v2, and then with DFT. Each ion was relaxed in its likely spins, first in def2-SVP, from the neutral's structure, from forms that the potential proposed and, with up to 8 atoms, from stretched and bent ones. It's the lowest form that any start reached, even if its bonds changed. Other isomers weren't searched for, and may lie lower.", "energies": "Differences of single points on those structures, with all electrons and scalar relativity (X2C), in x2c-TZVPPall with diffuse s, p and d functions (on H, x2c-TZVPall with a diffuse s). Each electronic state is the lowest found in ωB97X-D3(BJ), and the other methods start from it. Open shells are unrestricted, and so is a singlet where that was found to lower it. The main method is ωB97M-V, whose VV10 term is added after convergence, and B2GP-PLYP is a double hybrid. Each species has the spin that is lowest in ωB97M-V, unless all three other functionals put another lower. PBE0, and r²SCAN more so, tend to spread a hole or an extra electron too widely, which makes such ions too stable. An anion counts only if it holds its electron, in ωB97M-V and at its own structure, since the energy of one that doesn't depends on the basis.", "CCSD(T)": "On BHandHLYP's determinant of the same state, in x2c-QZVPPall with diffuse s to f functions (on H, x2c-TZVPPall with diffuse s and p). The empty orbitals are cut to the natural ones with fillings over about 10⁻⁴, and MP2 adds the rest. The valence is correlated, with the outer core of groups 1 to 12 and the filled d shell of groups 13 and 14. It isn't extrapolated to a complete basis.", "shared_terms": "Every method's value includes the same spin–orbit shift, from two-component X2C with Boettger's screening, in a split-valence basis, with 30% exact and 70% non-collinear Slater exchange, whose spin part is scaled where a transition metal's spin would otherwise change. In tests that scaling itself lowered a state by up to 0.14 eV (2% of an ionisation energy), and which states had it isn't recorded. The shift can also miss much of a degenerate level's lowering, which matters most in small radicals of heavy metals. Adiabatic values and thresholds are for 0 K, with the same unscaled zero-point energies. Vertical ones have none. An affinity is positive where the anion lies below the neutral.", "neutrals_whose_search_was_refined_in_PBE0-D3(BJ)_in_dft": ["SiH2(NH2)", "NH2"]}, "checks_against_measurements": ["On 58 measured vertical ionisation energies of main-group molecules (all closed-shell, and mostly halides, hydrides and organics), ωB97M-V is off by a mean of 0.14 eV (1.3%), which passes the limit of 3% that was set beforehand, as do its trends. It had no case like this one, so this counts as unchecked.", "On 34 measured adiabatic ionisation energies of main-group molecules (mostly small hydrides, halides and alkyls, and none of Ga, In, Sn or Zn), ωB97M-V is off by a mean of 0.16 eV (1.6%), which passes the limit of 3% that was set beforehand, as do its trends. It had no case like this one, so this counts as unchecked.", "On 16 measured thresholds of dissociative ionisation (of halomethanes, three hydrides and three carbonyls), ωB97M-V is off by a mean of 0.25 eV (2.1%), which passes the limit of 3% that was set beforehand, as do its trends. It had no case like this one, so this counts as unchecked.", "Vertical affinities and the other thresholds have no check of their own."], "check_of_the_search": "120 of these molecules, of up to 25 atoms, were drawn at random and calculated again from other starts, with twice the search. Of 63 main-group ones, 59 kept their ionisation energies and adiabatic affinity within 0.05 eV (about 0.5% of an ionisation energy), and in 1 a value changed by over 0.2 eV or only one search found the ion. Of 57 with a transition metal, 54 kept their ionisation energies and adiabatic affinity within 0.05 eV (about 0.5% of an ionisation energy), and in none a value changed by over 0.2 eV or only one search found the ion.", "check_in_a_second_code": "Psi4 1.11 repeated ωB97M-V's single points for 56 small molecules drawn at random, from its own first guess and with no search for the electronic state. Of 99 adiabatic ionisation energies and affinities, 88 agree within 0.02 eV (about 0.2% of an ionisation energy, or 1% of an affinity), and 9 differ by over 0.1 eV. In 8 of those Psi4's total energies are the higher, as they would be if it stopped in a higher state. The median difference is 0.3 meV. ", "ionisation": {"vertical_ionisation_energy": {"eV": {"ωB97M-V": 9.65, "PBE0-D3(BJ)": 9.32, "r²SCAN-D4": 9.09, "B2GP-PLYP-D3(BJ)": 9.62, "CCSD(T)": 9.81}, "agreement": "They agree on its sign, and span 0.72 eV (7% of ωB97M-V's).", "of_which_eV": {"spin–orbit": 0.0}}, "adiabatic_ionisation_energy": {"eV": {"ωB97M-V": 9.04, "PBE0-D3(BJ)": 8.78, "r²SCAN-D4": 8.64, "B2GP-PLYP-D3(BJ)": 8.97, "CCSD(T)": 9.12}, "agreement": "They agree on its sign, and span 0.48 eV (5% of ωB97M-V's).", "of_which_eV": {"zero-point": 0.0, "spin–orbit": 0.0}}, "the_ion's_relaxation_from_the_neutral's_structure_in_ωB97M-V_eV": -0.61, "the_orbital_that_is_emptied_in_ωB97M-V": {"percent_on": {"N 2p": 73, "H 1s": 21}, "rms_radius_Å": 1.8, "without_that_electron_it_is_a": "doublet"}}, "attachment": {"notes": ["At the neutral's structure, SiH2(NH2)2⁻ isn't bound in these calculations, so no vertical affinity is given.", "No form of SiH2(NH2)2⁻ was found that holds its electron and lies less than 1 eV above SiH2(NH2)2, in ωB97X-D3(BJ) and without zero-point energy."]}, "breaking": {"a_threshold_is": "The least energy that an electron has to bring, for two parts at rest in their lowest forms. An ion can appear later than that, since no barrier or rate of breaking is calculated, and attachment happens only at the molecule's resonances, which aren't calculated either. A negative threshold means that the step gives out energy. To break a bond into neutrals or an ion pair, an electron usually has to excite the molecule first, which can take several eV more than the energy given. Only the breaks that are listed were calculated, and another, such as one within a ligand or the loss of H2 or HX, may need less.", "breaks": [{"parts": [{"species": "SiH(NH2)2", "name": "diamidohydridosilicon", "spins": {"SiH(NH2)2": "doublet", "SiH(NH2)2⁺": "singlet", "SiH(NH2)2⁻": "singlet"}, "in_ωB97M-V_eV": {"adiabatic ionisation energy": 5.73, "adiabatic electron affinity": 0.87}}, {"species": "H", "name": "hydrogen atom", "spins": {"H": "doublet", "H⁺": "singlet", "H⁻": "singlet"}, "in_ωB97M-V_eV": {"adiabatic ionisation energy": 13.45, "adiabatic electron affinity": 0.76}}], "thresholds": [{"bond dissociation energy at 0 K": "SiH2(NH2)2 → SiH(NH2)2 + H", "eV": {"ωB97M-V": 3.99, "PBE0-D3(BJ)": 3.74, "r²SCAN-D4": 3.74, "B2GP-PLYP-D3(BJ)": 3.88, "CCSD(T)": 3.98}, "agreement": "They agree on its sign, and span 0.25 eV (6% of ωB97M-V's).", "of_which_eV": {"zero-point": -0.27, "spin–orbit": 0.0}}, {"dissociative ionisation": "e⁻ + SiH2(NH2)2 → SiH(NH2)2⁺ + H + 2 e⁻", "eV": {"ωB97M-V": 9.72, "PBE0-D3(BJ)": 9.68, "r²SCAN-D4": 9.72, "B2GP-PLYP-D3(BJ)": 9.68, "CCSD(T)": 9.82}, "agreement": "They agree on its sign, and span 0.14 eV (1% of ωB97M-V's).", "of_which_eV": {"zero-point": -0.19, "spin–orbit": 0.0}, "dissociation_energy_of_SiH2(NH2)2⁺_into_these_in_ωB97M-V_eV": 0.68}, {"dissociative ionisation": "e⁻ + SiH2(NH2)2 → SiH(NH2)2 + H⁺ + 2 e⁻", "eV": {"ωB97M-V": 17.44, "PBE0-D3(BJ)": 17.38, "r²SCAN-D4": 17.35, "B2GP-PLYP-D3(BJ)": 17.45, "CCSD(T)": 17.58}, "agreement": "They agree on its sign, and span 0.23 eV (1% of ωB97M-V's).", "of_which_eV": {"zero-point": -0.27, "spin–orbit": 0.0}, "dissociation_energy_of_SiH2(NH2)2⁺_into_these_in_ωB97M-V_eV": 8.41}, {"dissociative attachment": "e⁻ + SiH2(NH2)2 → SiH(NH2)2⁻ + H", "eV": {"ωB97M-V": 3.12, "PBE0-D3(BJ)": 3.07, "r²SCAN-D4": 3.14, "B2GP-PLYP-D3(BJ)": 3.18, "CCSD(T)": 3.14}, "agreement": "They agree on its sign, and span 0.11 eV (4% of ωB97M-V's).", "of_which_eV": {"zero-point": -0.3, "spin–orbit": 0.0}}, {"dissociative attachment": "e⁻ + SiH2(NH2)2 → SiH(NH2)2 + H⁻", "eV": {"ωB97M-V": 3.23, "PBE0-D3(BJ)": 3.16, "r²SCAN-D4": 3.07, "B2GP-PLYP-D3(BJ)": 3.37, "CCSD(T)": 3.26}, "agreement": "They agree on its sign, and span 0.30 eV (9% of ωB97M-V's).", "of_which_eV": {"zero-point": -0.27, "spin–orbit": 0.0}}, {"ion pair": "e⁻ + SiH2(NH2)2 → SiH(NH2)2⁺ + H⁻ + e⁻", "eV": {"ωB97M-V": 8.96, "PBE0-D3(BJ)": 9.09, "r²SCAN-D4": 9.04, "B2GP-PLYP-D3(BJ)": 9.17, "CCSD(T)": 9.1}, "agreement": "They agree on its sign, and span 0.21 eV (2% of ωB97M-V's).", "of_which_eV": {"zero-point": -0.19, "spin–orbit": 0.0}}]}, {"parts": [{"species": "SiH2(NH2)", "name": "amidodihydridosilicon", "spins": {"SiH2(NH2)": "doublet", "SiH2(NH2)⁺": "singlet", "SiH2(NH2)⁻": "singlet"}, "in_ωB97M-V_eV": {"adiabatic ionisation energy": 6.57, "adiabatic electron affinity": 1.03}}, {"species": "NH2", "name": "amino radical", "spins": {"NH2": "doublet", "NH2⁺": "triplet", "NH2⁻": "singlet"}, "in_ωB97M-V_eV": {"adiabatic ionisation energy": 11.11, "adiabatic electron affinity": 0.67}}], "thresholds": [{"bond dissociation energy at 0 K": "SiH2(NH2)2 → SiH2(NH2) + NH2", "eV": {"ωB97M-V": 4.6, "PBE0-D3(BJ)": 4.36, "r²SCAN-D4": 4.25, "B2GP-PLYP-D3(BJ)": 4.51, "CCSD(T)": 4.56}, "agreement": "They agree on its sign, and span 0.35 eV (8% of ωB97M-V's).", "of_which_eV": {"zero-point": -0.25, "spin–orbit": 0.0}}, {"dissociative ionisation": "e⁻ + SiH2(NH2)2 → SiH2(NH2)⁺ + NH2 + 2 e⁻", "eV": {"ωB97M-V": 11.18, "PBE0-D3(BJ)": 11.15, "r²SCAN-D4": 11.1, "B2GP-PLYP-D3(BJ)": 11.13, "CCSD(T)": 11.22}, "agreement": "They agree on its sign, and span 0.12 eV (1% of ωB97M-V's).", "of_which_eV": {"zero-point": -0.19, "spin–orbit": 0.0}, "dissociation_energy_of_SiH2(NH2)2⁺_into_these_in_ωB97M-V_eV": 2.14}, {"dissociative ionisation": "e⁻ + SiH2(NH2)2 → SiH2(NH2) + NH2⁺ + 2 e⁻", "eV": {"ωB97M-V": 15.71, "PBE0-D3(BJ)": 15.45, "r²SCAN-D4": 15.33, "B2GP-PLYP-D3(BJ)": 15.59, "CCSD(T)": 15.69}, "agreement": "They agree on its sign, and span 0.38 eV (2% of ωB97M-V's).", "of_which_eV": {"zero-point": -0.32, "spin–orbit": 0.0}, "dissociation_energy_of_SiH2(NH2)2⁺_into_these_in_ωB97M-V_eV": 6.67}, {"dissociative attachment": "e⁻ + SiH2(NH2)2 → SiH2(NH2)⁻ + NH2", "eV": {"ωB97M-V": 3.57, "PBE0-D3(BJ)": 3.49, "r²SCAN-D4": 3.44, "B2GP-PLYP-D3(BJ)": 3.66, "CCSD(T)": 3.57}, "agreement": "They agree on its sign, and span 0.22 eV (6% of ωB97M-V's).", "of_which_eV": {"zero-point": -0.3, "spin–orbit": 0.0}}, {"dissociative attachment": "e⁻ + SiH2(NH2)2 → SiH2(NH2) + NH2⁻", "eV": {"ωB97M-V": 3.93, "PBE0-D3(BJ)": 3.82, "r²SCAN-D4": 3.71, "B2GP-PLYP-D3(BJ)": 3.86, "CCSD(T)": 3.84}, "agreement": "They agree on its sign, and span 0.22 eV (6% of ωB97M-V's).", "of_which_eV": {"zero-point": -0.27, "spin–orbit": 0.0}}, {"ion pair": "e⁻ + SiH2(NH2)2 → SiH2(NH2)⁺ + NH2⁻ + e⁻", "eV": {"ωB97M-V": 10.51, "PBE0-D3(BJ)": 10.61, "r²SCAN-D4": 10.56, "B2GP-PLYP-D3(BJ)": 10.48, "CCSD(T)": 10.5}, "agreement": "They agree on its sign, and span 0.13 eV (1% of ωB97M-V's).", "of_which_eV": {"zero-point": -0.2, "spin–orbit": 0.0}}]}], "notes": ["In ωB97M-V the lowest dissociative ionisation here is e⁻ + SiH2(NH2)2 → SiH(NH2)2⁺ + H + 2 e⁻, at 9.72 eV. It's the lowest in the other methods too.", "In ωB97M-V the lowest dissociative attachment here is e⁻ + SiH2(NH2)2 → SiH(NH2)2⁻ + H, at 3.12 eV. Another is lower in r²SCAN-D4."]}, "structures": [{"species": "SiH2(NH2)2", "spin": "singlet", "starts_relaxed": {"by the learned potential": 32, "by DFT": 2}, "in_ωB97X-D3(BJ)": {"parts": [{"part": "Si", "count": 1, "Hirshfeld_charge_e": 0.38}, {"part": "H", "count": 2, "distances_Å": {"Si–H": 1.49}, "Hirshfeld_charge_e": -0.09}, {"part": "NH2", "count": 2, "distances_Å": {"Si–N": 1.714}, "Hirshfeld_charge_e": -0.1}], "angles_degrees": {"H–Si–H": [108], "H–Si–N": [104, 117], "N–Si–N": [109]}, "zero_point_energy_eV": 1.892, "atoms_Å": "Si 0.000 0.000 0.000; H 1.057 0.369 -0.982; H -0.999 -0.854 -0.702; N 0.875 -0.733 1.279; H 0.417 -1.111 2.091; H 1.781 -1.143 1.123; N -0.942 1.284 0.635; H -0.529 2.045 1.148; H -1.827 1.533 0.225"}}, {"species": "SiH2(NH2)2⁺", "spin": "doublet", "⟨S²⟩_in_ωB97M-V": 0.76, "starts_relaxed": {"by the learned potential": 28, "by DFT": 3}, "in_ωB97X-D3(BJ)": {"parts": [{"part": "Si", "count": 1, "Hirshfeld_charge_e": 0.56, "Hirshfeld_spin": 0.02}, {"part": "H", "count": 2, "distances_Å": {"Si–H": 1.464}, "Hirshfeld_charge_e": -0.02, "Hirshfeld_spin": 0.0}, {"part": "NH2", "count": 2, "distances_Å": {"Si–N": 1.754}, "Hirshfeld_charge_e": 0.24, "Hirshfeld_spin": 0.49}], "angles_degrees": {"H–Si–H": [120], "H–Si–N": [110, 111], "N–Si–N": [91]}, "zero_point_energy_eV": 1.892, "atoms_Å": "Si 0.000 0.000 0.000; H 0.927 0.567 -0.981; H -0.903 -1.084 -0.391; N 0.849 -0.411 1.479; H 0.438 -0.991 2.205; H 1.656 0.108 1.812; N -0.887 1.274 0.814; H -1.711 1.095 1.381; H -0.492 2.193 0.990"}}], "run_times": ["search over shapes, conformers and spins, with the learned potential OrbMol-v2, 2 runs (8 to 9 atoms): 20 to 24 s each on 4 vCPUs (AMD EPYC).", "ωB97X-D3(BJ) relaxations of a neutral species, with its vibrations, and its single points in four functionals and with spin–orbit coupling, and its ions at that structure, its Hartree–Fock orbitals and its dipole in small fields, in PySCF, 5 runs (1 to 9 atoms): 6 to 314 s each on 4 vCPUs (AMD EPYC).", "CCSD(T) in a quadruple-zeta basis, in PySCF, 14 runs (1 to 9 atoms): 4 to 163 s each on 4 vCPUs (AMD EPYC, Intel Xeon).", "search over the ions' shapes, conformers and spins, with the learned potential OrbMol-v2, 4 runs (3 to 9 atoms): 16 to 57 s each on 4 vCPUs (AMD EPYC).", "ωB97X-D3(BJ) relaxations of a cation, with its vibrations, and its single points in four functionals and with spin–orbit coupling, in PySCF, 5 runs (1 to 9 atoms): 4 to 305 s each on 4 vCPUs (AMD EPYC).", "ωB97X-D3(BJ) relaxations of an anion, in PySCF (9 atoms): 125 s on 4 vCPUs (AMD EPYC).", "ωB97X-D3(BJ) relaxations of an anion, with its vibrations, and its single points in four functionals and with spin–orbit coupling, in PySCF, 4 runs (1 to 8 atoms): 4 to 315 s each on 4 vCPUs (AMD EPYC)."]}